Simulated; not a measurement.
{"material": "amorphous Ge₂₅Sb₁₇Se₄₄Te₁₄", "nominal_atomic_percent": {"Ge": 25.0, "Sb": 17.0, "Se": 44.0, "Te": 14.0}, "how_its_cells_were_made": "A learned potential (a NEP) cooled 6 melts of about 100 atoms (starting temperature 1200 K) at 0.7 K/ps, under 0.3 GPa, and another, PET-MAD, annealed them. VASP, in r²SCAN+rVV10 without spin, then relaxed each glass's atoms and volume at 0 K. The melts were cooled under a load, which was chosen to bring six trial glasses near their measured densities. So fast a quench leaves more disorder than a real glass has, and the composition may really crystallise or unmix.", "cell": "Number 6 of 6. One cell's values scatter about the glass's.", "atoms_in_the_cell": {"Ge": 26, "Sb": 18, "Se": 45, "Te": 14}, "structure": {"method": "A learned potential's quench, last relaxed in r²SCAN+rVV10 by our DFT code.", "cubic_cell_side_angstrom": 14.638, "positions_angstrom": {"Ge": [[12.17, 7.55, 3.32], [11.97, 0.98, 6.99], [0.64, 7.96, 4.63], [5.38, 0.75, 11.07], [4.19, 6.12, 8.57], [3.26, 2.8, 2.73], [9.24, 9.15, 6.72], [8.38, 12.78, 2.04], [2.59, 11.46, 3.36], [14.2, 10.33, 11.05], [1.02, 14.19, 13.09], [2.44, 10.27, 12.85], [8.5, 10.62, 3.21], [14.35, 11.43, 14.63], [2.57, 5.36, 11.35], [12.22, 14.62, 0.46], [9.26, 0.34, 10.1], [10.28, 6.47, 11.48], [6.2, 0.37, 14.51], [5.49, 9.35, 14.25], [6.57, 2.58, 3.63], [8.42, 8.76, 1.56], [0.98, 4.35, 5.25], [12.8, 12.41, 8.18], [2.96, 3.1, 8.32], [11.68, 12.52, 2.66]], "Sb": [[1.38, 11.54, 6.81], [11.74, 3.37, 4.68], [9.46, 2.15, 13.25], [3.78, 14.46, 5.0], [3.95, 7.4, 2.05], [13.82, 3.29, 14.07], [6.64, 9.38, 10.43], [6.96, 12.89, 7.51], [11.5, 8.59, 9.14], [1.42, 5.16, 14.48], [6.75, 2.83, 0.96], [7.47, 4.2, 10.41], [2.45, 3.04, 12.67], [9.43, 14.5, 3.81], [4.1, 9.81, 9.14], [7.4, 6.39, 4.52], [4.94, 8.09, 6.92], [10.6, 5.59, 0.5]], "Se": [[4.75, 12.2, 4.35], [4.58, 3.49, 4.56], [5.95, 3.0, 12.07], [13.12, 1.12, 4.93], [1.61, 2.39, 6.51], [2.34, 6.25, 5.44], [6.22, 13.0, 1.14], [0.04, 2.75, 11.68], [5.0, 9.84, 1.9], [10.86, 13.51, 7.37], [4.29, 3.78, 0.81], [6.91, 0.47, 4.61], [8.23, 3.95, 4.64], [3.45, 0.45, 2.5], [8.15, 5.86, 12.32], [12.59, 5.34, 2.13], [13.88, 9.5, 13.3], [11.75, 1.12, 12.91], [2.46, 9.66, 5.3], [13.31, 13.06, 13.29], [1.48, 11.67, 10.95], [10.84, 5.96, 9.26], [1.88, 5.27, 8.92], [13.25, 1.25, 8.96], [11.97, 5.57, 12.9], [12.17, 11.47, 10.29], [4.37, 7.26, 14.11], [5.12, 4.02, 7.87], [4.92, 10.93, 12.57], [1.32, 13.3, 4.89], [9.75, 2.78, 10.64], [13.73, 11.18, 2.24], [0.99, 3.55, 3.0], [13.45, 5.06, 5.87], [0.94, 6.67, 12.39], [10.33, 2.63, 6.81], [1.98, 12.2, 14.57], [7.44, 6.61, 1.92], [10.7, 10.59, 4.06], [14.58, 13.99, 8.58], [10.44, 8.84, 11.49], [2.93, 1.4, 9.87], [7.84, 9.32, 13.97], [4.67, 6.56, 10.87], [4.19, 0.17, 13.35]], "Te": [[4.35, 12.55, 8.51], [8.3, 11.49, 9.58], [10.97, 8.4, 0.95], [10.27, 12.19, 0.35], [7.46, 7.47, 8.19], [10.1, 6.9, 5.22], [8.04, 14.37, 12.63], [1.27, 8.21, 1.98], [0.43, 1.06, 0.7], [14.3, 8.21, 9.58], [7.12, 9.95, 5.28], [9.87, 1.75, 1.83], [7.27, 0.94, 8.49], [13.37, 10.74, 6.28]]}}, "density": {"method": "The volume that VASP's r²SCAN+rVV10 gave after the learned potential's quench.", "known_error": "It was about 4% under the measured density in 32 chalcogenide glasses and films.", "g_per_cm3": 4.99}, "thermal_conductivity": {"method": "Calculated by the harmonic theory of Allen and Feldman, in r²SCAN+rVV10 without spin, by our plane-wave PAW DFT code. That relaxed the cell's atoms again at its volume, to 0.003 eV/Å, and found its force constants by perturbation theory, at 300 eV and Γ. They were interpolated to 4×4×4 wavevectors, with the long-ranged forces of the Born charges. A mode's diffusivity sums its couplings to the others by the heat flux, and we gave that sum's delta function a Gaussian's standard deviation of 0.34 meV, which is four spacings of the lower half of the modes. The modes have Bose–Einstein statistics, and the structure is frozen at every temperature. Anharmonicity, the long free paths of sound waves, any electrons' heat and a film's interfaces are left out.", "known_error": "It usually reads low, and it failed its check on changes. For about 35 chalcogenide glasses and films at room temperature, it gave a median of about 0.75 of the measured value, and 0.6 to 1.15 for eight in ten. Most bulk selenides read about 0.7, as did Ge₂Sb₂Te₅, the best-measured film, while one laboratory's films and two Te-rich glasses mostly read high. It followed the changes among bulk Ge–Ga–Se glasses, but among like tellurides it did worse than assuming none. Other temperatures are unchecked, and many such glasses soften or crystallise below 600 K.", "at_300_k_w_per_m_k": 0.146, "along_x_y_and_z_at_300_k_w_per_m_k": [0.145, 0.156, 0.137], "by_temperature_w_per_m_k": {"100 K": 0.134, "150 K": 0.141, "200 K": 0.144, "250 K": 0.145, "300 K": 0.146, "400 K": 0.147, "500 K": 0.147, "600 K": 0.147}}, "dielectric_response": {"method": "Perturbation theory in r²SCAN+rVV10 by our DFT code, on one shifted k-point, with the ions' part from the harmonic modes at Γ. One soft mode can dominate that part in a cell.", "known_error": "These weren't checked against measurements, and defect levels in a quenched cell's gap can inflate them. In 99 chalcogenide cells the electronic constant was a median 6% above that of a method in VASP, and the static one 9%. In this cell, the program warned that the k-points may be too few for this response.", "electronic_dielectric_constant": 10.4, "static_dielectric_constant": 23.9, "mean_born_charges_e": {"Ge": 2.35, "Sb": 2.22, "Se": -1.72, "Te": -1.68}}, "run_times": ["r²SCAN+rVV10 relaxation, perturbation theory with a field and Allen–Feldman sums in our DFT code (103 atoms): 1,212 s on 16 vCPUs (AMD EPYC)."]}